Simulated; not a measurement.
{"formula": "CoMn2Se4", "space_group": "C2/m", "property": "magnetic ground state among collinear orders", "method": {"name": "r²SCAN", "program": "dft", "known_error": "On metals of V to Ni other than oxides and halides in our tests, it told rightly whether a magnet has a net moment or is an antiferromagnet in 82 of 96, made strong magnets' net moments 14% too large on average, and gave moments to 13 of 22 that have no magnetic order. Its competing phases and elements may have used any of our builds. Put on one zero, their energies agreed within 0.13 meV per atom in nine of ten, but about one magnetic run in fifty ended in another state."}, "notes": ["The moments are spins alone, and a site's is that within a sphere whose radius is about 0.4 of its atom's shortest bond.", "A label such as Se1 counts that element's sites, in the structure's order.", "The polarisation is averaged over about 0.1 eV.", "Without a U, r²SCAN can turn an insulating sulfide or selenide with moments into a metal, as r²SCAN did GaV₄S₈ in our tests, though most such metals had no gap in HSE06 either.", "r²SCAN can give a metal moments that are too large, or that the real one lacks, and can choose the wrong order."], "caution": "Some of these results are doubtful; see the notes after them.", "structure": {"cell": {"a": 12.697, "b": 3.735, "c": 6.389, "beta": 119.35}, "sites": [["Co", "2a", 0, 0, 0], ["Mn", "4i", 0.2605, 0, 0.279], ["Se", "4i", 0.112, 0, 0.4409], ["Se", "4i", 0.3725, 0, 0.029]], "relaxed_in": "r²SCAN", "starting_structure": "a calculated one from the Alexandria database"}, "values": {"magnetic_order": "ferromagnetic", "kind_of_order_is_decided_in_this_method": true, "net_moment_μB_per_formula_unit": 9.0, "magnetisation_T": 0.79, "site_moments_μB": {"Co": 1.3, "Mn": 3.91, "Se1": -0.12, "Se2": -0.11}, "spin_polarisation_at_fermi_level_percent": 100, "whole_band_gap_of_the_insulating_spin_eV": 0.91, "list_of_orders": [{"order": "parallel spins", "energy_meV_per_magnetic_atom": 0}, {"order": "Co opposed to Mn (spins opposed in all of the Co–Mn pairs at 2.88 Å, none of the Mn–Mn pairs at 3.50 Å, none at 3.91 Å and all of the Co–Mn pairs at 4.71 Å) (2.2 μB on Co)", "energy_meV_per_magnetic_atom": 32}, {"order": "spins opposed in all of the Co–Mn pairs at 2.88 Å, half of the Mn–Mn pairs at 3.50 Å, half at 3.91 Å and none of the Co–Mn pairs at 4.71 Å", "energy_meV_per_magnetic_atom": 67}]}, "ground_state": {"method": "r²SCAN", "program": "dft", "energy_above_hull_meV_per_atom": 68}, "notes_on_the_results": {"notes": ["By their coarse meshes of k-points, the list's energies can be several meV off.", "This is the lowest state found from 20 collinear starts. The list's distances and energies, per Co or Mn atom, are from rougher runs with fewer k-points, on the structure relaxed from parallel spins. With the two compared states relaxed and with the full k-points, the best other state lies 11.1 meV per Co or Mn atom higher. The list leaves out further states, from +68 up.", "The best other state, which lay at +32 meV per Co or Mn atom in the rougher runs, has relaxed into a structure that differs from the ground state's by a strain of up to 3.8% and shifts of up to 0.05 Å. A start with parallel spins that is relaxed from there reaches no clearly lower form.", "It is a half-metal, with its gap in the minority spin."]}}